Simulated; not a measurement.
{"formula": "Ni3Pt7", "space_group": "C2/m", "property": "band gap", "method": {"name": "HSE06, without phonons or spin–orbit coupling", "program": "dft", "known_error": "In our tests HSE06 closed several narrow gaps, of up to 0.3 eV, and an optical one of 0.75 eV. A zero can also be false where the real crystal has a lower symmetry."}, "notes": ["The remaining notes are on the crystal's structure and ground state.", "r²SCAN can give a metal moments that are too large, or that the real one lacks, and can choose the wrong order."], "structure": {"cell": {"a": 13.837, "b": 3.852, "c": 5.409, "beta": 101.96}, "sites": [["Ni", "2a", 0, 0, 0], ["Ni", "4i", 0.2, 0, 0.6044], ["Pt", "2c", 0, 0, 0.5], ["Pt", "4i", 0.2031, 0, 0.1123], ["Pt", "4i", 0.3928, 0, 0.6833], ["Pt", "4i", 0.4038, 0, 0.1889]], "relaxed_in": "r²SCAN", "starting_structure": "a calculated one from the Alexandria database"}, "values": {"band_gap_eV": 0.0}, "ground_state": {"method": "r²SCAN", "program": "dft", "energy_above_hull_meV_per_atom": 22, "band_gap_eV": 0.0, "band_gap_with_spin_orbit_eV": 0.0, "magnetic_order": "ferromagnetic"}, "notes_on_the_results": {"notes": ["Neither spin has a gap at the Fermi level in HSE06."]}, "run_times": {"this_property": ["HSE06 single point with band energies (10 atoms, 135 k-points, bands at 13 k-points, spin-polarised): 36 min on 16 vCPUs (AMD EPYC).", "HSE06 single point (10 atoms, 135 k-points, spin-polarised): 12 min on 16 vCPUs (AMD EPYC).", "Together these used 13 vCPU-hours."]}}